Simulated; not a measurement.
{"formula": "LiVCl4", "space_group": "P-1", "property": "Bader charges", "method": {"name": "r²SCAN+U+rVV10 (U = 1 eV on V), with Bader's analysis of the density", "program": "our DFT code", "known_error": "In our tests on over 100 crystals, our DFT code's and VASP's mean charges of an element differed by 0.01 e in the median, and by about 0.3 e at most, in perchlorates, where our DFT code's match a calculation with all the electrons."}, "notes": ["A Bader charge is not an oxidation state: in a salt it's usually smaller, and in an alloy it also counts how the atoms share the space.", "Our own script averages the atoms' charges, and gives any maximum of the density on a bond between two like atoms of a non-metal or metalloid to those atoms.", "The remaining notes are on the crystal's structure and ground state.", "The crystal's structure is within 0.1 Å of space group C2/m.", "In our tests on five chlorides and bromides, the gap in r²SCAN with a U was up to 1.5 eV too narrow.", "r²SCAN+U+rVV10 can choose the wrong magnetic order, or give one to a crystal that really has none.", "With a U, an order of the d orbitals can distort a crystal far more than it really does."], "values": {"mean_charges_e": {"Li": 0.91, "V": 1.77, "Cl": -0.67}, "mean_basin_volumes_Å3": {"Li": 3.4, "V": 9.3, "Cl": 28.1}}, "structure": {"cell": {"a": 3.543, "b": 6.184, "c": 6.704, "alpha": 62.83, "beta": 75.11, "gamma": 89.81}, "sites": [["Li", "1a", 0, 0, 0], ["V", "1e", 0.5, 0.5, 0], ["Cl", "2i", 0.1246, 0.7707, 0.7583], ["Cl", "2i", 0.3928, 0.7019, 0.2263]], "relaxed_in": "r²SCAN+U+rVV10 (U = 1 eV on V)", "starting_structure": "a calculated one from the Alexandria database"}, "ground_state": {"method": "r²SCAN+U+rVV10", "program": "our DFT code", "energy_above_hull_meV_per_atom": 10, "magnetic_order": "antiferromagnetic"}, "notes_on_the_results": {"notes": ["The remaining notes are on the crystal's structure and ground state.", "The crystal's relaxation began in space group C2/m with 6 atoms in the primitive cell, and didn't keep that symmetry."]}, "run_times": {"this_property": ["Our DFT code, r²SCAN+U+rVV10 single point with Bader charges (12 atoms, 180 k-points, spin-polarised): 41 s on 16 vCPUs (AMD EPYC)."]}}